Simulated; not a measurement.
{"formula": "Ca2GeO4", "space_group": "Pnma", "property": "large polarons", "method": {"name": "r²SCAN, by Fröhlich's model and Feynman's solution of it, from the band masses, the Born charges and the vibrations at Γ", "program": "dft", "known_error": "In our tests on six simple semiconductors and halides, the electrons' coupling lay within 20% of the value that follows from measurements in five (listed by Devreese, arXiv:cond-mat/0004497) and was half of it in CuCl (whose measured phonon we took from memory), and holes, edges of d or f bands and compounds of Pb, Bi or Po weren't tested."}, "notes": ["Masses are in electron masses, at the polar phonons' energy from each band edge, and α is the Fröhlich coupling. The model leaves out short-range forces, which can trap a carrier whatever its α.", "Here k is in the reciprocal vectors of the cell that is given.", "The remaining notes are on the crystal's structure and ground state.", "The gap in r²SCAN is typically 20 to 30% too narrow, by our tests."], "caution": "The crystal's structure or ground state is in some doubt; see the notes after the results.", "values": {"electron_frohlich_coupling": 2.05, "electron_polaron_binding_meV": 139, "electron_polaron_mass_m_e": 0.71, "hole_frohlich_coupling": 6.91, "hole_polaron_binding_meV": null, "hole_polaron_mass_m_e": null, "mean_longitudinal_polar_phonon_meV": 66}, "structure": {"cell": {"a": 11.388, "b": 6.777, "c": 5.238}, "sites": [["Ca", "4a", 0, 0, 0], ["Ca", "4c", 0.2204, 0.25, 0.4923], ["Ge", "4c", 0.4039, 0.25, 0.9303], ["O", "4c", 0.0462, 0.25, 0.7125], ["O", "4c", 0.4072, 0.25, 0.2633], ["O", "8d", 0.1637, 0.5438, 0.2837]], "relaxed_in": "r²SCAN", "starting_structure": "a measured one from the Crystallography Open Database"}, "ground_state": {"method": "r²SCAN", "program": "dft", "energy_above_hull_meV_per_atom": 0, "magnetic_order": "none"}, "notes_on_the_results": {"notes": ["ε∞ is 3.01 and ε₀ is 7.82, and 1/ε∞ − 1/ε₀, as a mean over directions, is 0.205. The longitudinal polar modes that screen most lie between 40 and 98 meV.", "Electrons, at Γ: the conductivity mass is 0.48, and α uses ⟨√m⟩² = 0.47. Summed over the polar modes, α is 2.05, and with a mean phonon of 66 meV the length √(ħ/2mω) is 11.1 Å. The polaron is bound by 139 meV, and its mass is 0.71.", "Holes, at the zone-boundary point k = (0, 0, 0.5): the conductivity mass is 5.1, and α uses ⟨√m⟩² = 5.3, over 2 bands. Summed over the polar modes, α is 6.91, and with a mean phonon of 66 meV the length √(ħ/2mω) is 3.3 Å. The polaron is bound by 523 meV, and its mass is 100. With the band's anisotropy, the coupling adds to the polaron's mass, to first order, as α = 8.73 would in a round band. The bands' mixing, which is left out, would make the polaron heavier. By direction and band, the masses run from about 1.9 to 20 or more, so one mass stands for them only roughly. The polaron's binding and mass count as no value, since so strongly coupled a carrier may well trap itself and hop, which a large polaron's model doesn't describe.", "Each band within 0.12 eV of an edge is calculated out to 0.4 Å⁻¹ from it, and interpolated smoothly between the calculated directions. The conductivity mass is from the carriers' mean squared speed in those bands, by Boltzmann's weights. Their kT is set to two fifths of the phonons' energy, so that a parabolic band's current would be carried at that energy.", "For the coupling and the range of masses, a band is taken as a parabola in each direction, which understates α and the polaron's mass where it flattens further out. Where it doesn't reach the phonons' energy, the parabola is fitted where it comes nearest to that, and is rough. In the coupling, a split-off band counts by its Boltzmann factor at 300 K, or is left out if it's over 0.04 eV away and flat in some direction. A polaron's mass is the conductivity mass times the factor that Feynman's whole solution gives for the ellipsoid that best fits its band.", "The remaining notes are on the crystal's structure and ground state.", "Learned potentials relaxed some other structures of this formula and put them higher, and DFT didn't calculate them, so one may still be lower."]}, "run_times": {"this_property": ["r²SCAN DFPT Γ-point phonons, permittivity and Born charges with their ground state (28 atoms, 24 k-points, 96-point k-mesh for the field's response in a reduced basis): 12 min on 16 vCPUs (Intel Xeon).", "r²SCAN single point with band energies, 2 runs (28 atoms, 24 k-points, bands at 56 k-points): 8 to 24 s each on 16 vCPUs (AMD EPYC).", "Together these used 3.4 vCPU-hours."]}}